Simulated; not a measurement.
{"formula": "ScZr4", "space_group": "I4/m", "property": "relaxed structure and formation energy", "method": {"name": "r²SCAN", "program": "dft", "known_error": "On alloys and other crystals with few anions or none in our tests, it missed measured formation enthalpies by 0.05 eV per atom and volumes by 1.5% on average. Its competing phases and elements may have used any of our builds. Put on one zero, their energies agreed within 0.13 meV per atom in nine of ten, but about one magnetic run in fifty ended in another state."}, "notes": ["A learned potential took the relaxation's first steps, and DFT finished it. No distortion of lower symmetry was looked for, except any that an order of spins or orbitals brings, so the crystal may be unstable against one.", "The hull is built from a list of measured and predicted phases of these elements, in the same method. Most of those were relaxed by a learned potential and then loosely by DFT, which in a few left the potential's cell as it was.", "In our tests the cohesive energies of 22 transition metals missed by 0.4 eV per atom on average, and a compound carries its elements' errors in proportion.", "The states at the Fermi level are averaged over about 0.1 eV.", "The formation energy is relative to hcp Sc (ferromagnetic in r²SCAN, unlike the real metal; the moments lower that metal by about 40 meV per Sc atom) and ω-Zr (lower in r²SCAN than its usual form)."], "values": {"formation_energy_eV_per_atom": 0.064, "energy_above_hull_meV_per_atom": 82, "cohesive_energy_eV_per_atom": 5.29, "band_gap_eV": 0.0, "states_at_fermi_level_per_eV_per_atom": 1.47, "unenhanced_sommerfeld_coefficient_mJ_per_K2_per_mol_of_atoms": 3.48, "density_g_per_cm3": 5.82, "volume_Å3_per_atom": 23.39, "magnetic_order": "none", "dimensions_of_bonding": 3, "is_polar": false, "nearest_neighbours_Å": {"Sc–Zr": 3.2, "Zr–Zr": 3.2}, "neighbours": {"Sc": "12 Zr (8 at 3.20 and 4 at 3.22 Å) [cuboctahedron]", "Zr": "9 Zr (4 at 3.20, 2 at 3.21 and 3 at 3.22 Å) and 3 Sc (2 at 3.20 and 1 at 3.22 Å) [cuboctahedron]"}, "lowest_mixture_of_other_formulas": [{"formula": "ScZr8", "space_group": "P6/mmm", "share_of_atoms": 0.9, "formation_energy_eV_per_atom": -0.02, "structure_is_by_analogy": true}, {"formula": "Sc", "share_of_atoms": 0.1}], "energy_above_that_mixture_meV_per_atom": 82}, "structure": {"cell": {"a": 7.202, "c": 4.509}, "sites": [["Sc", "2a", 0, 0, 0], ["Zr", "8h", 0.1999, 0.4001, 0]], "relaxed_in": "r²SCAN", "before_relaxation": {"source": "a calculated one from the Alexandria database", "space_group": "I4/m", "cell": {"a": 7.198, "c": 4.481}, "sites": [["Sc", "2a", 0, 0, 0], ["Zr", "8h", 0.2009, 0.4002, 0]]}}, "notes_on_the_results": {"notes": ["Another structure of this formula, one from Alexandria in space group Imma, lies 31 meV per atom below the crystal. That structure has a formation energy of 0.032 eV per atom and 23.4 Å³ per atom, and is listed with 10 atoms in its primitive cell. On its own mesh of k-points, that structure's gap is zero in r²SCAN.", "No lower state came from starting with parallel or opposed spins."]}, "run_times": {"relaxation_and_ground_state": ["The learned potential PET-MAD, first guess at the structure, which DFT may not use (5 atoms): 12 s on 4 vCPUs (Intel Xeon).", "r²SCAN single point, 15 runs: from 9 s (5 atoms, 96 k-points, spin-polarised) to 53 s (5 atoms, 320 k-points, spin-polarised, light settings) on 4 vCPUs (Intel Xeon), summing to 6.2 min.", "r²SCAN single point, 2 runs (10 atoms, 160 k-points, spin-polarised, light settings): 7 to 11 s each on 16 vCPUs (AMD EPYC).", "r²SCAN relaxation (5 atoms, 320 k-points, 4 steps): 28 s on 4 vCPUs (Intel Xeon).", "r²SCAN single point with band energies (5 atoms, 384 k-points, bands at 282 k-points): 18 s on 4 vCPUs (Intel Xeon).", "Together these used 33 vCPU-minutes."]}}